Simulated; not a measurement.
{"formula": "ScZrCo10", "space_group": "Pmmm", "property": "orbital make-up of the electronic states", "method": {"name": "r²SCAN, with Löwdin's projections of the states", "program": "our DFT code", "known_error": "In our tests on 61 crystals, our DFT code and VASP agreed within 0.05 eV on a centre and 1 point on a share nine times in ten, but another choice of orbitals often changes a share by 10 to 60% of itself, and typically moves a centre by 0.1 eV, or by 0.3 for an early metal's d and 0.7 for a metal's p."}, "notes": ["Our DFT code projects the states on free atoms' orbitals, made orthogonal by Löwdin's method, and our own script averages over energy, so counts and shares are approximate.", "A shell's centre is the mean energy of the middle 80% of its filled states, over all its element's atoms, and its marks are the means around their 10% and 90% points. Its count includes its share of the bonds, so a formally empty shell has one too.", "Energies are from the Fermi level, and states are counted down to −12 eV, or −17 for Sc 3d and Zr 4d. A shell may have gaps between its marks, so its centre is a mean and needn't be a level. Weight in a distant band can pull a mark far out, and the centre too.", "Densities of states are of both spins, and are converged to about 5%, except beside narrow peaks and in dips. Those at the Fermi level are averaged over about 0.1 eV, so beside a steep edge they take in its tail.", "The rest of the states lies in shells that aren't named, such as most elements' outer s, or in no orbital, as between the atoms. Most metals' empty p shells aren't projected on, so their neighbours' counts and shares take in part of that weight.", "The d shell of Sc is wide enough to take in part of the neighbours' states, so its weight in the filled states and at the Fermi level can be too high.", "The remaining notes are on the crystal's structure and ground state.", "r²SCAN puts the magnetic metals Cr, Fe and Co too low in energy beside many of their compounds, so one that has been made can seem unstable, most of all where that element is among its competing phases.", "r²SCAN can give a metal moments that are too large, or that the real one lacks, and can choose the wrong order."], "values": {"filled_shells": {"Sc 3d": {"electrons_per_atom": 1.9, "centre_eV": -2.39, "lower_mark_eV": -5.0, "upper_mark_eV": -0.3}, "Zr 4d": {"electrons_per_atom": 3.1, "centre_eV": -2.76, "lower_mark_eV": -5.2, "upper_mark_eV": -0.5}, "Co 3d": {"electrons_per_atom": 7.8, "centre_eV": -2.89, "lower_mark_eV": -4.8, "upper_mark_eV": -1.1}}, "states_at_the_fermi_level_per_eV_per_atom": 0.85, "mean_states_per_eV_per_atom_in_ranges_from_the_fermi_level": {"−1.5 to 0 eV": 0.79, "−0.3 to 0 eV": 0.91, "0 to 0.3 eV": 1.02, "0 to 1.5 eV": 1.13}, "shares_at_the_fermi_level_percent": {"Co 3d": 74, "Zr 4d": 8, "Sc 3d": 5, "the rest": 13}, "states_at_the_fermi_level_per_eV_per_atom_of_its_element": {"Sc 3d": 0.52, "Zr 4d": 0.78, "Co 3d": 0.76}}, "structure": {"cell": {"a": 3.947, "b": 4.778, "c": 8.233}, "sites": [["Sc", "1a", 0, 0, 0], ["Zr", "1g", 0, 0.5, 0.5], ["Co", "1d", 0.5, 0, 0.5], ["Co", "1f", 0.5, 0.5, 0], ["Co", "2q", 0, 0, 0.3328], ["Co", "2r", 0, 0.5, 0.162], ["Co", "4v", 0.5, 0.2495, 0.2501]], "relaxed_in": "r²SCAN", "starting_structure": "a calculated one from the Alexandria database"}, "ground_state": {"method": "r²SCAN", "program": "our DFT code", "energy_above_hull_meV_per_atom": 59, "magnetic_order": "ferromagnetic"}, "notes_on_the_results": {"notes": ["Within 1.5 eV of the Fermi level the density of states, per eV and atom and averaged over about 0.1 eV, is highest (1.45) at +0.85 eV. It stays above half of that from −0.58 to +1.38 eV. Within 1.5 eV of the Fermi level it is lowest (0.48) at −0.90 eV."]}, "run_times": {"this_property": ["Our DFT code, r²SCAN single point with density of states (12 atoms, 360 k-points, 1,904-point k-mesh for the density of states, spin-polarised): 68 s on 16 vCPUs (AMD EPYC)."]}}